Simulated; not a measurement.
{"title": "Co-reactant's ligand exchange, on amorphous SiO₂ with 4.1 OH per nm²: first SiMe₂(NMe₂)₂ binds at O–H and loses NMe₂ as HNMe₂; and in this step H₂O replaces the grafted group's NMe₂ with OH, releasing HNMe₂", "sort": "co-reactant's ligand exchange", "process": "Steps of this sort occur in a co-reactant's half-cycle of atomic layer deposition. These molecules and this surface are one of many combinations that were calculated for comparison, and need not be a working process.", "equation": "O–SiMe₂(NMe₂)* + H₂O → O–SiMe₂(OH)* + HNMe₂", "notation": "A star marks what is bound to the surface. The atoms before a grafted atom count the surface's hydrogens that its ligands have taken, and it may be bonded to more. Me is methyl and NMe₂ is dimethylamido.", "surface": "amorphous SiO₂ with 4.1 OH per nm², carrying the product of O–H* + SiMe₂(NMe₂)₂ → O–SiMe₂(NMe₂)* + HNMe₂. Its Si atom is bonded to one O of the face's own", "molecules": ["SiMe₂(NMe₂)₂, bis(dimethylamino)dimethylsilane", "H₂O, water", "HNMe₂, dimethylamine"], "series": [{"series": "on several surfaces: first SiMe₂(NMe₂)₂ binds at X–H and loses NMe₂ as HNMe₂; and in this step H₂O replaces the grafted group's NMe₂ with OH, releasing HNMe₂", "what_changes": "the surface", "here": "amorphous SiO₂ with 4.1 OH per nm²"}, {"series": "on amorphous SiO₂ with 4.1 OH per nm²: first SiMe₂L₂ binds at O–H and loses L as HL; and in this step H₂O replaces the grafted group's L with OH, releasing HL", "what_changes": "the ligand L", "here": "NMe₂"}, {"series": "on amorphous SiO₂ with 4.1 OH per nm²: first a precursor of Si binds at O–H and loses NMe₂ as HNMe₂; and in this step H₂O replaces the grafted group's NMe₂ with OH, releasing HNMe₂", "what_changes": "the rest of the precursor", "here": "SiMe₂(NMe₂)₂"}], "method": {"slab": "The slab was cut from a glass that the learned potential PET-MAD-S 1.6 quenched from the melt, and that r²SCAN+rVV10 relaxed to zero stress. Its lower part is held, and the cut bonds there are capped with H or OH. That potential chose which silanols to condense, and annealed the top, and r²SCAN+rVV10 then chose among several forms. This is one patch of 1.5 nm² of one glass, whose sites differ from each other and from other patches'. It has strained small rings, and hollows about 5 Å deep. For this record DFT relaxed all but the 34 held atoms of the slab's 118 (Si₃₀C₄H₂₃NO₆₀), in a periodic cell of 12.05 by 12.04 Å at 91° (1.45 nm²) that is 27.5 Å high.", "dft": "Plane-wave PAW DFT in our DFT code, with a cutoff of 540 eV (around which the plane waves fade out), the Γ point alone, Gaussian smearing of 0.01 eV and a dipole correction. Each gas is one molecule in a box, at the same cutoff. Structures were converged on r²SCAN+rVV10's own forces, to 0.03 eV/Å unless a doubt says otherwise, by our optimiser, in which a learned potential only chooses the next point. Each energy is then a single point with a search for lower electronic states, magnetic ones included. The values in HSE06-D3(BJ), rev-vdW-DF2, RPBE and ωB97M-V are such single points on r²SCAN+rVV10's structures, and not those methods' own minima or saddles. RPBE has no dispersion term, so can put a state that dispersion binds, as it does a large adsorbed molecule, far too high. The values on a finer k-mesh are single points on the same structures. VASP 6.6.1 repeated r²SCAN+rVV10's single points, with its own PAW datasets and a cutoff of 600 eV.", "search": "Paths were searched with the potential PET-MAD (PET-MAD-S 1.6, learned from r²SCAN without spin), with D3(BJ) added. From 2 choices of reacting atoms it relaxed 198 poses with the bonds half made, tried to climb from 26 of them to saddles, and drove the bonds from 20 other starts, and found 30 paths, repeats included. The choices were of these sorts: at the grafted Si, with the molecule's hydrogen going straight to the NMe₂; at the grafted Si, with the molecule's proton passed on by an OH bonded to one Si. A second learned potential made 141 further searches for saddles and relaxed 200 poses of the adsorbed gas. 6 of the lowest paths were then tried in DFT. The record gives one that runs downhill from the gas if there is one, and otherwise the lowest, preferring those without side reactions. Each saddle has a negative curvature in DFT, and was followed down on both sides. A lower path, or another reaction altogether, may exist. Any barrier between the gas and the path's start wasn't searched for in DFT.", "clusters": "A value “on a cluster” is the slab's in ωB97M-V, plus the named method's less ωB97M-V's on C4H19NO3Si2, which is cut from each structure around the reacting atoms, with H on its 4 cut bonds. A gas is its own cluster. Those runs are our DFT code's, all-electron and scalar-relativistic, with the functionals in x2c-TZVPPall with added diffuse functions, and with no counterpoise correction. CCSD(T) is on restricted Hartree–Fock orbitals, with a frozen core and frozen natural orbitals, in x2c-TZVPPall, and MP2 adds the step to x2c-QZVPPall with diffuse functions, without extrapolating. Whatever the cluster leaves out, such as most of a molecule's binding by dispersion, stays the hybrid's. As a test of the cut, the change from r²SCAN+rVV10 to ωB97M-V in the reaction energy differs by 0.02 eV between cluster and slab, or 5% of that value.", "zero_point_terms": "They are harmonic, from the vibrations of 13 atoms at and around the reacting bonds, with all the others held. Each is for r²SCAN+rVV10's own states, and needn't suit a method whose value is between others. None is given for a value whose free molecule isn't wholly among those atoms. ", "warnings": "The optimiser's points go through the program's interface for dynamics, which can warn of a trajectory's energy whenever the search jumps to an unrelated structure. A real change of electronic state at a given structure shows against its single point, and is then listed as a doubt."}, "known_errors": ["This sort of step missed our check against measurements. Against 4 measured apparent activation energies, of silanes with silica's OH and of water with Al–CH₃, with zero-point terms added, r²SCAN+rVV10 was off by 0.27 eV on average (31% of their mean size), and too low in 2. On the same structures the error was 0.26 eV (30%) in HSE06-D3(BJ), 0.28 eV (33%) in rev-vdW-DF2, 0.48 eV (56%) in RPBE. Of 5 differences over 0.3 eV between those cases, r²SCAN+rVV10 had the right sign in 3, and was off by 0.45 eV (55%) on average. One reference was measured in supercritical CO₂, and one is our slope through two measured rates. No barrier of a metal precursor, or on a nitride, was checked. As a rough test of energies, one molecule's ligand exchanges in r²SCAN+rVV10 released this share of a whole cycle's measured heat, which includes the film's condensation: 72% for Al₂O₃.", "In 97 random steps of this kind, searched with one potential, a second search with twice the tries found a path more than 0.1 eV lower, or one with no barrier, in 16, where barriers averaged 0.9 eV. Three slower ones hadn't ended, and neither search can find a mechanism that wasn't among its routes.", "On our structures, mostly of non-metals, VASP's single points repeated 133 of r²SCAN+rVV10's barriers to 0.008 eV on average (1% of their mean size), and 159 reaction energies to 0.012 eV (1%). A finer k-mesh moved such values by under 0.01 eV on average (under 1%), and by 0.17 eV at most.", "Energies are electronic ones, extrapolated to no smearing, with no zero-point, thermal or entropy terms and no spin–orbit coupling. They hold for this slab and coverage, and the slab's size wasn't varied for this case."], "doubts": ["Some of these results are doubtful; see the notes after them."], "reacting_bonds": {"site_and_mechanism": "at the grafted Si, with the molecule's proton passed on by an OH bonded to one Si", "bonds_to_form": ["Si101–O119", "H120–O99", "H100–N111"], "bonds_to_break": ["O119–H120", "O99–H100"], "bonds_free_to_break_or_stay": ["Si101–N111"]}, "outcome": "Two saddles were found on the path.", "values": [{"quantity": "barrier, for a later part of the step", "definition": "The energy of saddle 2 less that of the adsorbed complex. It's the path's largest rise from a minimum to a later saddle. The path itself starts 0.39 eV above the latter, and no barrier between those two was calculated. In CCSD(T) on a cluster, HSE06-D3(BJ) and RPBE, another of the path's saddles or minima gives a larger value, which is the one given.", "eV": {"r²SCAN+rVV10": 0.66, "CCSD(T) on a cluster": 0.69, "HSE06-D3(BJ)": 0.81, "rev-vdW-DF2": 0.74, "RPBE": 1.19, "ωB97M-V": 0.68, "r²SCAN+rVV10 on a finer k-mesh": 0.66, "r²SCAN+rVV10 in VASP": 0.68}, "agreement": "The slab's 4 methods with dispersion span 0.15 eV, or 23% of r²SCAN+rVV10's value.", "zero_point_term_to_add_eV": {"r²SCAN+rVV10": 0.07}}, {"quantity": "saddle's energy from the gas, for a later part of the step", "definition": "The energy of saddle 2 less that of the reactants apart. It's negative where the saddle lies below the gas's level. In CCSD(T) on a cluster, HSE06-D3(BJ) and RPBE, another of the path's saddles or minima gives a larger value, which is the one given.", "eV": {"r²SCAN+rVV10": 0.08, "CCSD(T) on a cluster": 0.18, "HSE06-D3(BJ)": 0.24, "rev-vdW-DF2": 0.21, "RPBE": 0.85, "ωB97M-V": 0.15, "r²SCAN+rVV10 on a finer k-mesh": 0.08, "r²SCAN+rVV10 in VASP": 0.1}, "agreement": "The slab's 4 methods with dispersion agree on the sign, and span 0.16 eV. RPBE, without dispersion, has the same sign as r²SCAN+rVV10.", "zero_point_term_to_add_eV": {"r²SCAN+rVV10": 0.19}}, {"quantity": "reverse barrier, for a part of the step", "definition": "The energy of saddle 2 less that of the path's end. It's the largest such rise on the way back from the path's end. In CCSD(T) on a cluster, HSE06-D3(BJ) and RPBE, another of the path's saddles or minima gives a larger value, which is the one given.", "eV": {"r²SCAN+rVV10": 0.87, "CCSD(T) on a cluster": 0.95, "HSE06-D3(BJ)": 0.97, "rev-vdW-DF2": 0.89, "RPBE": 1.11, "ωB97M-V": 0.94, "r²SCAN+rVV10 on a finer k-mesh": 0.87, "r²SCAN+rVV10 in VASP": 0.88}, "agreement": "The slab's 4 methods with dispersion span 0.10 eV, or 11% of r²SCAN+rVV10's value.", "zero_point_term_to_add_eV": {"r²SCAN+rVV10": -0.01}}, {"quantity": "adsorption energy", "definition": "The energy of the adsorbed complex less that of the reactants apart. It's negative where the gas binds, before it reacts. Only places near the reacting sites were searched.", "eV": {"r²SCAN+rVV10": -0.58, "CCSD(T) on a cluster": -0.51, "HSE06-D3(BJ)": -0.57, "rev-vdW-DF2": -0.54, "RPBE": -0.34, "ωB97M-V": -0.53, "r²SCAN+rVV10 on a finer k-mesh": -0.58, "r²SCAN+rVV10 in VASP": -0.59}, "agreement": "The slab's 4 methods with dispersion agree on the sign, and span 0.05 eV, or 9% of r²SCAN+rVV10's value. RPBE, without dispersion, has the same sign as r²SCAN+rVV10.", "zero_point_term_to_add_eV": {"r²SCAN+rVV10": 0.12}}, {"quantity": "reaction energy", "definition": "The energy of the products apart less that of the reactants apart. It's negative where the step releases energy. The surface after was relaxed from this path's end, and may not be in its lowest form.", "eV": {"r²SCAN+rVV10": -0.43, "CCSD(T) on a cluster": -0.41, "HSE06-D3(BJ)": -0.42, "rev-vdW-DF2": -0.38, "RPBE": -0.7, "ωB97M-V": -0.43, "r²SCAN+rVV10 on a finer k-mesh": -0.44, "r²SCAN+rVV10 in VASP": -0.42}, "agreement": "The slab's 4 methods with dispersion agree on the sign, and span 0.05 eV, or 12% of r²SCAN+rVV10's value. RPBE, without dispersion, has the same sign as r²SCAN+rVV10."}, {"quantity": "reaction energy before anything leaves", "definition": "The energy of the path's end less that of the reactants apart.", "eV": {"r²SCAN+rVV10": -0.79, "CCSD(T) on a cluster": -0.76, "HSE06-D3(BJ)": -0.73, "rev-vdW-DF2": -0.69, "RPBE": -0.26, "ωB97M-V": -0.8, "r²SCAN+rVV10 on a finer k-mesh": -0.79, "r²SCAN+rVV10 in VASP": -0.78}, "agreement": "The slab's 4 methods with dispersion agree on the sign, and span 0.11 eV, or 14% of r²SCAN+rVV10's value. RPBE, without dispersion, has the same sign as r²SCAN+rVV10.", "zero_point_term_to_add_eV": {"r²SCAN+rVV10": 0.2}}, {"quantity": "desorption energy of what leaves", "definition": "The energy of the products apart less that of the path's end. It includes the surface's relaxation afterwards, and no barrier to it was searched for.", "eV": {"r²SCAN+rVV10": 0.35, "CCSD(T) on a cluster": 0.35, "HSE06-D3(BJ)": 0.31, "rev-vdW-DF2": 0.31, "RPBE": -0.44, "ωB97M-V": 0.37, "r²SCAN+rVV10 on a finer k-mesh": 0.35, "r²SCAN+rVV10 in VASP": 0.36}, "agreement": "The slab's 4 methods with dispersion agree on the sign, and span 0.06 eV, or 17% of r²SCAN+rVV10's value. RPBE, without dispersion, has the opposite sign to r²SCAN+rVV10."}], "notes": ["A separate search over sites and conformers found no product of this equation alone that lies more than 0.05 eV below this path's.", "No rate is given, since the barrier or the vibrations that were calculated don't support one."], "states": {"about": "All of these are r²SCAN+rVV10's, unless a key names another method. An atom's number is its place in the cell, and a bonded neighbour is any atom within about 1.3 times the sum of the covalent radii, which at a saddle can be a mere contact. Energies count from the surface before the step, with any arriving gas far away. An imaginary wavenumber is from DFT's curvature along a direction that the optimiser's model gave, so its size is a lower limit. Stiff vibrations are the harmonic ones above 1300 cm⁻¹, of the atoms around the reacting bonds alone. A slab's gap and edges are those of the whole thin slab at its k-points, surface states and underside included, so they aren't the material's own. Where a molecule has no bound empty level, its LUMO is a state of its box. The dipole is the whole cell's, and is positive where its positive end is on top.", "in_order": [{"state": "the surface before the step", "is": "a minimum", "lengths_Å": {"H100–N111": 1.6, "O99–H100": 1.04, "Si101–N111": 1.78}, "stiff_vibrations_per_cm": [2391], "bonded_neighbours_Å": {"O99": "H100 1.04, Si79 1.61", "H100": "O99 1.04", "Si101": "O92 1.64, N111 1.78, C102 1.85, C106 1.85", "N111": "C112 1.47, C110 1.47, Si101 1.78"}, "bader_charges_e": {"O99": -1.52, "H100": 0.64, "Si101": 3.11, "N111": -1.47}, "gap_eV": {"r²SCAN+rVV10": 4.97, "HSE06-D3(BJ)": 5.88}, "band_edges_from_the_vacuum_eV": {"r²SCAN+rVV10": {"highest_filled": -6.48, "lowest_empty": -1.5}, "HSE06-D3(BJ)": {"highest_filled": -7.17, "lowest_empty": -1.29}}, "dipole_e_Å": -0.17}, {"state": "the arriving gas", "is": "a molecule of H₂O", "lengths_Å": {"O119–H120": 0.96}, "stiff_vibrations_per_cm": [1642, 3811, 3913], "bonded_neighbours_Å": {"O119": "H120 0.96, H121 0.96", "H120": "O119 0.96"}, "bader_charges_e": {"O119": -1.13, "H120": 0.57}, "homo_lumo_gap_eV": {"r²SCAN+rVV10": 7.22, "HSE06-D3(BJ)": 7.97}}, {"state": "the adsorbed complex", "is": "a minimum off the path, the lowest that was found with the gas whole, which may lie at another site", "energy_eV": -0.58, "lengths_Å": {"O119–H120": 1.01, "O119–H100": 1.57, "H120–N111": 1.72}, "stiff_vibrations_per_cm": [1662, 2837, 2999, 3810], "bonded_neighbours_Å": {"H100": "O99 1.01", "N111": "C110 1.46, C112 1.47, Si101 1.75", "O119": "H121 0.96, H120 1.01", "H120": "O119 1.01"}, "bader_charges_e": {"H100": 0.67, "N111": -1.5, "O119": -1.23, "H120": 0.62, "sum over the atoms from the gas": -0.02}, "gap_eV": {"r²SCAN+rVV10": 4.46, "HSE06-D3(BJ)": 5.38}, "dipole_e_Å": -0.25}, {"state": "the path's start", "is": "a minimum", "energy_eV": -0.19, "lengths_Å": {"Si101–O119": 3.1, "H120–O99": 1.42, "H100–N111": 1.07, "O119–H120": 1.04, "O99–H100": 1.56, "Si101–N111": 1.86}}, {"state": "saddle 1", "is": "a saddle", "energy_eV": 0.06, "lengths_Å": {"Si101–O119": 2.2, "H120–O99": 1.07, "H100–N111": 1.03, "O119–H120": 1.36, "O99–H100": 1.83, "Si101–N111": 1.92}, "angles_deg": {"H120–O119–Si101": 109, "N111–Si101–O119": 80, "O119–H120–O99": 172, "H100–O99–H120": 67, "O99–H100–N111": 169, "Si101–N111–H100": 108}, "imaginary_wavenumber_per_cm": 118, "stiff_vibrations_per_cm": [1348, 1483, 1519, 1926, 3249, 3735], "bonded_neighbours_Å": {"O99": "H120 1.07, Si79 1.60", "H100": "N111 1.03", "Si101": "O92 1.66, O119 2.20, C102 1.86, C106 1.89, N111 1.92", "N111": "H100 1.03, C110 1.49, C112 1.49, Si101 1.92", "O119": "H121 0.97, Si101 2.20", "H120": "O99 1.07"}, "bader_charges_e": {"O99": -1.53, "H100": 0.47, "Si101": 3.09, "N111": -1.31, "O119": -1.3, "H120": 0.64}, "gap_eV": {"r²SCAN+rVV10": 5.44, "HSE06-D3(BJ)": 6.32}, "dipole_e_Å": -0.26}, {"state": "intermediate 1", "is": "a minimum", "energy_eV": 0.03, "lengths_Å": {"Si101–O119": 1.95, "H120–O99": 1.03, "H100–N111": 1.02, "O119–H120": 1.45, "O99–H100": 1.93, "Si101–N111": 1.96}}, {"state": "saddle 2", "is": "a saddle", "energy_eV": 0.08, "lengths_Å": {"Si101–O119": 1.84, "H120–O99": 1.03, "H100–N111": 1.02, "O119–H120": 1.43, "O99–H100": 2.05, "Si101–N111": 2.04}, "angles_deg": {"H120–O119–Si101": 123, "N111–Si101–O119": 81, "O119–H120–O99": 174, "H100–O99–H120": 63, "O99–H100–N111": 160, "Si101–N111–H100": 105}, "imaginary_wavenumber_per_cm": 75, "stiff_vibrations_per_cm": [1402, 1489, 2506, 3395, 3698], "bonded_neighbours_Å": {"O99": "H120 1.03, Si79 1.60", "H100": "N111 1.02", "Si101": "O92 1.70, O119 1.84, C102 1.87, C106 1.90, N111 2.04", "N111": "H100 1.02, C110 1.48, C112 1.48, Si101 2.04", "O119": "H121 0.97, Si101 1.84", "H120": "O99 1.03"}, "bader_charges_e": {"O99": -1.53, "H100": 0.43, "Si101": 3.11, "N111": -1.22, "O119": -1.39, "H120": 0.65}, "gap_eV": {"r²SCAN+rVV10": 4.95, "HSE06-D3(BJ)": 5.81}, "dipole_e_Å": -0.36}, {"state": "the path's end", "is": "a minimum", "energy_eV": -0.79, "lengths_Å": {"Si101–O119": 1.69, "H120–O99": 1.0, "H100–N111": 1.02, "O119–H120": 1.6, "O99–H100": 2.81, "Si101–N111": 2.48}, "stiff_vibrations_per_cm": [1460, 3021, 3462, 3632], "bonded_neighbours_Å": {"O99": "H120 1.00, Si79 1.62", "H100": "N111 1.02", "Si101": "O119 1.69, O92 1.71, C106 1.86, C102 1.86", "N111": "H100 1.02, C110 1.46, C112 1.47", "O119": "H121 0.97, Si101 1.69", "H120": "O99 1.00"}, "bader_charges_e": {"O99": -1.51, "H100": 0.35, "Si101": 3.11, "N111": -1.06, "O119": -1.44, "H120": 0.66}, "gap_eV": {"r²SCAN+rVV10": 4.78, "HSE06-D3(BJ)": 5.71}, "dipole_e_Å": -0.35}, {"state": "the surface after the step", "is": "a minimum", "lengths_Å": {"Si101–O119": 1.67, "H120–O99": 0.99, "O119–H120": 1.67}, "stiff_vibrations_per_cm": [3276, 3816], "bonded_neighbours_Å": {"O99": "H120 0.99, Si79 1.62", "Si101": "O92 1.64, O119 1.67, C102 1.84, C106 1.85", "O119": "H121 0.96, Si101 1.67", "H120": "O99 0.99"}, "bader_charges_e": {"O99": -1.5, "Si101": 3.15, "O119": -1.43, "H120": 0.67}, "gap_eV": {"r²SCAN+rVV10": 5.92, "HSE06-D3(BJ)": 6.84}, "band_edges_from_the_vacuum_eV": {"r²SCAN+rVV10": {"highest_filled": -7.86, "lowest_empty": -1.94}, "HSE06-D3(BJ)": {"highest_filled": -8.56, "lowest_empty": -1.72}}, "dipole_e_Å": -0.51}, {"state": "the leaving gas", "is": "a molecule of C₂H₇N", "lengths_Å": {"H100–N111": 1.01}, "stiff_vibrations_per_cm": [1477, 3515], "bonded_neighbours_Å": {"H100": "N111 1.01", "N111": "H100 1.01, C112 1.45, C110 1.45"}, "bader_charges_e": {"H100": 0.34, "N111": -1.03}, "homo_lumo_gap_eV": {"r²SCAN+rVV10": 5.15, "HSE06-D3(BJ)": 5.6}}]}, "structures": {"about": "Positions in Å of the reacting groups and the atoms that hold them, with the vacuum along +z. The slab is periodic in its plane, so two bonded atoms may be printed a cell apart. The minima and saddles are r²SCAN+rVV10's.", "the path's start": "Si79 11.30 6.50 14.97; O92 11.25 0.87 15.77; O99 11.62 5.26 15.90; H100 12.31 3.89 16.25; Si101 11.71 1.66 17.11; C102 10.36 2.44 18.10; C106 12.78 0.49 18.06; C110 13.69 3.53 17.68; N111 12.85 3.02 16.56; C112 13.70 2.64 15.40; H113 14.17 4.45 17.36; H114 13.05 3.75 18.53; H115 14.43 2.79 17.95; H116 14.32 3.49 15.11; H117 13.06 2.36 14.57; H118 14.34 1.80 15.67; O119 9.95 3.53 15.36; H120 10.63 4.28 15.61; H121 10.11 3.38 14.42", "saddle 1": "Si79 11.27 6.64 14.94; O92 11.18 0.85 15.79; O99 11.56 5.48 16.00; H100 12.55 3.99 16.39; Si101 11.45 1.91 17.04; C102 10.20 2.64 18.20; C106 12.40 0.68 18.11; C110 13.81 3.35 17.83; N111 12.93 3.07 16.66; C112 13.72 2.58 15.50; H113 14.50 4.15 17.56; H114 13.20 3.66 18.67; H115 14.37 2.45 18.08; H116 14.51 3.29 15.27; H117 13.06 2.47 14.65; H118 14.15 1.61 15.75; O119 10.47 3.34 15.68; H120 11.01 4.57 15.86; H121 10.67 3.15 14.76", "saddle 2": "Si79 11.26 6.69 14.94; O92 11.22 0.76 15.77; O99 11.51 5.56 16.04; H100 12.81 4.14 16.75; Si101 11.65 1.92 16.93; C102 10.44 2.48 18.24; C106 12.72 0.63 17.83; C110 14.01 3.34 18.17; N111 13.22 3.22 16.92; C112 14.10 2.92 15.77; H113 14.68 4.20 18.09; H114 13.33 3.48 19.01; H115 14.60 2.44 18.31; H116 14.89 3.67 15.68; H117 13.51 2.91 14.86; H118 14.56 1.94 15.92; O119 10.98 3.19 15.77; H120 11.26 4.58 15.88; H121 11.05 2.94 14.83", "the path's end": "Si79 11.20 6.61 14.86; O92 11.30 0.89 15.74; O99 11.16 5.34 15.86; H100 13.58 4.46 16.98; Si101 12.47 1.94 16.40; C102 11.64 2.44 18.00; C106 13.94 0.81 16.40; C110 14.71 3.58 18.40; N111 14.16 3.63 17.05; C112 15.24 3.76 16.05; H113 15.37 4.43 18.62; H114 13.91 3.56 19.13; H115 15.30 2.66 18.51; H116 15.85 4.66 16.22; H117 14.80 3.80 15.05; H118 15.89 2.89 16.12; O119 12.38 3.15 15.21; H120 11.66 4.51 15.62; H121 11.87 2.83 14.45"}, "notes_on_the_results": {"doubts": ["At the path's start O99–H100 parted already. No saddle was located for that, and one may lie higher."]}, "run_times": ["search for the lowest product with the learned potential PET-MAD and D3(BJ), 2 runs (121 to 128 atoms): 595 to 690 s each on 16 vCPUs (AMD EPYC).", "first guesses at the step's saddles with the learned potential PET-MAD and D3(BJ), 2 runs (121 to 128 atoms): 424 to 608 s each on 16 vCPUs (AMD EPYC, Intel Xeon).", "relaxations with a learned potential, and not DFT, 3 runs (111 to 121 atoms): 28 to 51 s each on one shared H100.", "checks of the proposed structures with the learned potential PET-MAD and D3(BJ), 3 runs (121 to 128 atoms): 59 to 209 s each on 8 vCPUs (Intel Xeon).", "r²SCAN+rVV10 relaxation in our DFT code, with the learned potential PET-MAD choosing the steps, 16 runs (101 to 121 atoms): 37 to 147 s each on 16 vCPUs (AMD EPYC, Intel Xeon).", "r²SCAN+rVV10 single point in our DFT code, with a search for lower electronic states, 22 runs (101 to 121 atoms): 40 to 141 s each on 16 vCPUs (AMD EPYC, Intel Xeon).", "r²SCAN+rVV10 relaxation of a molecule in our DFT code, with the learned potential PET-MAD choosing the steps, 4 runs (3 to 27 atoms): 12 to 38 s each on 8 vCPUs (AMD EPYC).", "r²SCAN+rVV10 single point of a molecule in our DFT code, with a search for lower electronic states, 6 runs (3 to 27 atoms): 15 to 40 s each on 8 vCPUs (AMD EPYC, Intel Xeon).", "search for the step's paths with the learned potential PET-MAD and D3(BJ) (121 atoms): 3,861 s on 16 vCPUs (Intel Xeon).", "searches for saddles and their ends with a learned potential, and not DFT, 3 runs (121 atoms): 23 to 190 s each on one shared H100.", "r²SCAN+rVV10 search for saddles and their ends in our DFT code, with the learned potential PET-MAD choosing the steps, 2 runs (121 atoms): 947 to 1,204 s each on 16 vCPUs (AMD EPYC).", "rev-vdW-DF2 single point of a molecule in our DFT code, with a search for lower electronic states, 2 runs (3 to 10 atoms): 11 to 23 s each on 8 vCPUs (AMD EPYC).", "RPBE single point of a molecule in our DFT code, with a search for lower electronic states, 2 runs (3 to 10 atoms): 6 to 12 s each on 8 vCPUs (AMD EPYC).", "HSE06-D3(BJ) single point of a molecule in our DFT code, with a search for lower electronic states, 2 runs (3 to 10 atoms): 12 to 28 s each on 8 vCPUs (AMD EPYC).", "ωB97M-V single point of a molecule in our DFT code, with a search for lower electronic states, 2 runs (3 to 10 atoms): 34 to 64 s each on 8 vCPUs (AMD EPYC).", "rev-vdW-DF2 single point in our DFT code, with a search for lower electronic states (118 atoms): 60 s on 16 vCPUs (AMD EPYC).", "RPBE single point in our DFT code, with a search for lower electronic states (118 atoms): 38 s on 16 vCPUs (Intel Xeon).", "HSE06-D3(BJ) single point in our DFT code, with a search for lower electronic states (118 atoms): 19 s on one H200.", "ωB97M-V single point in our DFT code, with a search for lower electronic states (118 atoms): 26 s on one H200.", "rev-vdW-DF2 single points on 5 structures in our DFT code, with a search for lower electronic states (121 atoms): 440 s on 16 vCPUs (Intel Xeon).", "RPBE single points on 5 structures in our DFT code, with a search for lower electronic states (121 atoms): 171 s on 16 vCPUs (AMD EPYC).", "HSE06-D3(BJ) single points on 5 structures in our DFT code, with a search for lower electronic states (121 atoms): 93 s on one H200.", "ωB97M-V single points on 5 structures in our DFT code, with a search for lower electronic states (121 atoms): 114 s on one H200.", "r²SCAN+rVV10 single points on 5 structures in our DFT code, with a search for lower electronic states (121 atoms): 693 s on 16 vCPUs (AMD EPYC).", "r²SCAN+rVV10 force constants by finite differences in our DFT code, 6 runs (111 to 121 atoms): 431 to 882 s each on 16 vCPUs (AMD EPYC, Intel Xeon).", "r²SCAN+rVV10 force constants by finite differences in our DFT code, 2 runs (3 to 10 atoms): 35 to 97 s each on 8 vCPUs (AMD EPYC).", "single points of a molecule or a capped cluster in HSE06-D3(BJ), ωB97M-V, r²SCAN+rVV10, in a triple-zeta basis, in our DFT code, 8 runs (3 to 29 atoms): 4 to 30 s each on 8 vCPUs (AMD EPYC).", "CCSD(T) of a molecule or a capped cluster in a triple-zeta basis, with MP2 in a quadruple-zeta one, in our DFT code, 2 runs (19 to 26 atoms): 52 to 207 s each on 16 vCPUs (AMD EPYC).", "CCSD(T) of a molecule or a capped cluster in a triple-zeta basis, with MP2 in a quadruple-zeta one, in our DFT code, 2 runs (3 to 10 atoms): 4 to 16 s each on 8 vCPUs (AMD EPYC).", "CCSD(T) of a molecule or a capped cluster in a triple-zeta basis, with MP2 in a quadruple-zeta one, in our DFT code, 4 runs (29 atoms): 136 to 156 s each on 32 vCPUs (AMD EPYC)."]}